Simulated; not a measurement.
{"formula": "CuFe2S4", "space_group": "R3m", "property": "relaxed structure and formation energy", "method": {"name": "r²SCAN", "program": "dft", "known_error": "On compounds other than oxides and halides in our tests, it missed measured formation enthalpies by 0.06 eV per atom and volumes by 1.6% on average. Its competing phases and elements may have used any of our builds. Put on one zero, their energies agreed within 0.13 meV per atom in nine of ten, but about one magnetic run in fifty ended in another state."}, "notes": ["A learned potential took the relaxation's first steps, and DFT finished it. No distortion of lower symmetry was looked for, except any that an order of spins or orbitals brings, so the crystal may be unstable against one.", "The hull is built from a list of measured and predicted phases of these elements, in the same method. Most of those were relaxed by a learned potential and then loosely by DFT, which in a few left the potential's cell as it was.", "In our tests the cohesive energies of 22 transition metals missed by 0.4 eV per atom on average, and a compound carries its elements' errors in proportion.", "A label such as Cu1 counts that element's sites, in the structure's order.", "Its gap is called direct or indirect in the zone of the magnetic cell, which is twice as large as the crystal's primitive cell and folds its bands.", "r²SCAN's large moments can open a gap in a chalcogenide or pnictide of Fe, Co or Ni that is really a metal, as FeSe is, though a real gap may also be over twice as wide.", "r²SCAN can choose the wrong magnetic order, or give one to a crystal that really has none."], "caution": "Some of these results are doubtful; see the notes after them.", "structure": {"cell": {"a": 6.756, "c": 16.516}, "sites": [["Cu", "3a", 0, 0, 0], ["Cu", "3a", 0, 0, 0.2498], ["Fe", "3a", 0, 0, 0.6143], ["Fe", "9b", 0.166, 0.834, 0.4578], ["S", "3a", 0, 0, 0.3841], ["S", "3a", 0, 0, 0.8641], ["S", "9b", 0.15, 0.85, 0.7077], ["S", "9b", 0.1768, 0.8232, 0.2008]], "relaxed_in": "r²SCAN", "before_relaxation": {"source": "a calculated one from the Alexandria database", "space_group": "Fd-3m", "origin_choice": 2, "cell": {"a": 9.54}, "sites": [["Cu", "8a", 0.125, 0.125, 0.125], ["Fe", "16d", 0.5, 0.5, 0.5], ["S", "32e", 0.2611, 0.2611, 0.2611]]}}, "values": {"formation_energy_eV_per_atom": -0.442, "energy_above_hull_meV_per_atom": 88, "cohesive_energy_eV_per_atom": 4.02, "band_gap_eV": 0.1, "gap_is_direct": false, "least_direct_gap_eV": 0.26, "density_g_per_cm3": 4.63, "volume_Å3_per_atom": 15.54, "magnetic_order": "antiferromagnetic", "kind_of_order_is_decided_in_this_method": true, "net_moment_μB_per_formula_unit": 0.0, "dimensions_of_bonding": 3, "is_polar": true, "nearest_neighbours_Å": {"Cu–S": 2.22, "Fe–S": 2.26}, "neighbours": {"Cu1": "4 S (1 at 2.24 and 3 at 2.25 Å) [CuS₄ tetrahedron]", "Cu2": "4 S at 2.22 Å [CuS₄ tetrahedron]", "Fe1 and Fe2": "6 S at 2.26 to 2.34 Å [FeS₆ octahedron, angles 81 to 95°]", "S1, S2, S3 and S4": "1 Cu at 2.22 to 2.25 Å and 3 Fe at 2.26 to 2.34 Å"}, "shortest_distances_of_other_pairs_Å": {"Fe–Fe": 3.23, "Cu–Fe": 3.93}, "lowest_mixture_of_other_formulas": [{"formula": "CuFeS2", "space_group": "I-42d", "share_of_atoms": 0.571, "formation_energy_eV_per_atom": -0.539, "structure_is_from": "the Materials Project"}, {"formula": "FeS2", "space_group": "Pnnm", "share_of_atoms": 0.429, "formation_energy_eV_per_atom": -0.518, "structure_is_from": "the Materials Project"}], "energy_above_that_mixture_meV_per_atom": 88}, "notes_on_the_results": {"notes": ["The crystal's relaxation began in space group Fd-3m with 14 atoms in the primitive cell, and didn't keep that symmetry.", "Through its 4 S, each Cu shares corners with 12 Fe. Through its 6 S, each Fe shares edges with 6 Fe, and corners with 6 Cu.", "The formation energy is relative to fcc Cu, ferromagnetic bcc Fe and orthorhombic S₈.", "The FeS₂ in the mixture lies 11 meV per atom below its usual form, which is in space group Pa-3 (COD 7700358).", "Another structure of this formula, one built by analogy with a form of CuCo₂S₄, in space group Fd-3m, lies 3 meV per atom above the crystal, which counts as a tie, and has nearly the same volume.", "Against the structure on which the magnetic orders were first compared, the lowest one's relaxation shifts atoms by up to 0.13 Å."]}, "run_times": {"relaxation_and_ground_state": ["The learned potential PET-OMat, first guess at the structure, which DFT may not use (14 atoms): 11 s on 4 vCPUs (AMD EPYC).", "r²SCAN single point, 6 runs (14 atoms): from 7 s (6×6×6 k-mesh, light settings) to 23 s (432 k-points, spin-polarised) on 4 vCPUs (AMD EPYC), summing to 93 s.", "r²SCAN single point, 11 runs (spin-polarised): from 11 s (14 atoms, 6×6×6 k-mesh, light settings) to 58 s (28 atoms, 256 k-points) on 16 vCPUs (AMD EPYC), summing to 4.7 min.", "r²SCAN relaxation, 6 runs (spin-polarised): from 12 s (14 atoms, 6×6×6 k-mesh, 5 steps) to 65 s (28 atoms, 96 k-points, 6 steps) on 16 vCPUs (AMD EPYC), summing to 3.9 min.", "r²SCAN single point with band energies, 2 runs (28 atoms, 256 k-points, spin-polarised): 47 s (bands at 8 k-points) and 66 s (bands at 35 k-points) on 16 vCPUs (AMD EPYC).", "Together these used 2.9 vCPU-hours."]}}